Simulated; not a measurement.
{"formula": "RbGdHgTe3", "space_group": "Cmcm", "property": "altermagnetism and spin splitting", "method": {"name": "r²SCAN+rVV10", "program": "dft", "known_error": "Its classing of a given order agreed with a second analysis for all 137 antiferromagnets in our tests, so it is as sure as the calculated order and structure."}, "notes": ["These values belong to the calculated collinear order, which may well not be the real one, and another order would have others.", "The values leave out spin–orbit coupling.", "The remaining notes are on the crystal's structure and ground state.", "The gap in r²SCAN+rVV10 is typically 20 to 30% too narrow, by our tests.", "With spin–orbit coupling a gap in r²SCAN+rVV10 is usually too narrow, so it needn't be nearer the real one than the gap without.", "r²SCAN+rVV10 can choose the wrong magnetic order, or give one to a crystal that really has none."], "caution": "The crystal's structure or ground state is in some doubt; see the notes after the results.", "structure": {"cell": {"a": 4.493, "b": 15.967, "c": 11.765}, "sites": [["Rb", "4c", 0, 0.2464, 0.25], ["Gd", "4a", 0, 0, 0], ["Hg", "4c", 0, 0.5422, 0.25], ["Te", "4c", 0, 0.928, 0.25], ["Te", "8f", 0, 0.3676, 0.547]], "relaxed_in": "r²SCAN+rVV10", "starting_structure": "a calculated one from the Open Quantum Materials Database"}, "values": {"is_altermagnet": false, "largest_spin_moment_within_a_sphere_μB": 7.02, "best_other_order_less_best_altermagnet_meV_per_magnetic_atom": -0.8}, "ground_state": {"method": "r²SCAN+rVV10", "program": "dft", "energy_above_hull_meV_per_atom": 0, "magnetic_order": "antiferromagnetic"}, "notes_on_the_results": {"notes": ["In the calculated order, spins are opposed in all of the Gd–Gd pairs at 4.49 Å and in all at 5.88 Å. The real crystal's pattern can be another.", "It isn't an altermagnet, since a translation takes one spin's atoms to the other's, which makes the two spins' bands the same at every k-point. Of the orders that were searched, the best altermagnet lies 0.8 meV per Gd higher. That compares the best order of each sort on the structure and k-points of the search's rougher runs, and so leaves out what each gains by relaxing.", "The remaining notes are on the crystal's structure and ground state.", "The ground state's band edges weren't searched for again with spin–orbit coupling, so its gap with that may be too wide."]}}